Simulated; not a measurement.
{"formula": "FeO", "space_group": "C2/m", "property": "relaxed structure and ground state", "method": {"name": "r²SCAN+U (U = 2.5 eV on Fe)", "program": "dft", "in_general": "The crystal is relaxed with density functional theory in a plane-wave PAW code, using r²SCAN+U, with spin. That is r²SCAN, a meta-GGA functional, with Dudarev's U of 1.4 eV on Ti, 1 eV on V, 1 eV on Cr, 1.7 eV on Mn, 2.5 eV on Fe, 2.3 eV on Co, 2.4 eV on Ni, 2.7 eV on Mo and 3 eV on W. DFT starts from a learned potential's guess (PET-MAD or PET-OMat) where that lies near the starting structure, and from the starting structure too where the guess goes far. A few collinear magnetic orders are tried wherever a moment survives, and the relaxation keeps the starting symmetry unless such an order, or an order of the orbitals, lowers it. All this is at 0 K, for perfectly ordered crystals, without zero-point energy, spin–orbit coupling or long-range dispersion forces. Each U acts on the metal's d orbitals, made orthogonal to its neighbours' orbitals. Shinagawa et al. fitted the values to oxides' enthalpies and cathodes' voltages (2026, arXiv:2611.35542), and we refitted V's and Fe's to measured enthalpies, since theirs act on other orbitals and are too strong on these. With a U the d electrons can settle in several states. So where a magnetic ion's electrons have a choice of orbitals, or a magnet has little or no gap, the DFT code searches for the lowest state within the cell. Where its orbitals have less symmetry than the crystal, the atoms are free to follow. Bonding puts some charge into orbitals that are formally empty, most often under 0.4 of an electron for each orbital and spin, but up to about 0.75 in those that point at the anions around trivalent or tetravalent Mn or Ni. So a d shell's printed occupations add up to more than its ion's count, by about 0.3 for a divalent ion in an oxide, 1 for a trivalent one, 2 for a tetravalent one, and 2 to 4.5 where it is formally empty.", "caveats": ["The reference energies of O₂, F₂, Cl₂ and each metal with a U, and most values of U, were fitted to measured formation enthalpies, which may have included this crystal's.", "Iron's U was chosen here to suit measured enthalpies, one measured voltage and the measured band gap of Fe₂O₃.", "Real wüstite lacks some of its Fe. This is ideal FeO, starting from the slightly rhombohedral cell that was measured at 10 K."]}, "caution": "Some of these results are doubtful; see the notes after them.", "structure": {"cell": {"a": 5.113, "b": 3.202, "c": 3.185, "beta": 127.23}, "sites": [["Fe", "2a", 0, 0, 0], ["O", "2d", 0, 0.5, 0.5]], "relaxed_in": "r²SCAN+U (U = 2.5 eV on Fe)", "starting_structure": "a measured one from the Crystallography Open Database", "before_relaxation": {"space_group": "R-3m", "cell": {"a": 3.037, "c": 7.553}, "sites": [["Fe", "3a", 0, 0, 0], ["O", "3b", 0, 0, 0.5]]}}, "values": {"volume_Å3_per_atom": 10.38, "density_g_per_cm3": 5.75, "formation_energy_eV_per_atom": -1.416, "band_gap_eV": 1.77, "least_direct_gap_eV": 2.14, "magnetic_order": "antiferromagnetic", "net_spin_moment_μB_per_formula_unit": 0.0, "largest_atomic_spin_moment_μB": 3.37}, "measured": ["Measured at 10 K, in space group R-3m: a = 3.037 Å and c = 7.553 Å (Fjellvåg et al., American Mineralogist 87, 347, 2002; COD 9002669). The relaxed volume is 3.2% larger. The relaxed crystal is less symmetric than the measured one: its cell's shape differs by strains of up to 6.9%."], "notes_on_the_results": {"notes": ["Relaxed FeO: space group C2/m, which is within 0.1 Å of space group I4/mmm, 2 atoms in the primitive cell, 10.38 Å³ per atom, 5.75 g/cm³", "The crystal began in space group R-3m with 2 atoms in the primitive cell, and lost some of that symmetry.", "Neighbours: Fe has 6 O (2 at 2.04 and 4 at 2.26 Å) [FeO₆ octahedron, uneven bonds]. O has 6 Fe (2 at 2.04 and 4 at 2.26 Å). The shortest Fe–Fe distance is 3.02 Å.", "Formation energy: −1.416 eV per atom, from Fe's fitted energy and O₂'s fitted energy.", "Magnetism: antiferromagnetic, with no net moment. Spins are opposed in all of the Fe–Fe pairs at 3.02 Å and in none at 3.06 Å. The pairs that O bridges at over 140° are Fe–O–Fe at 4.07 Å (180°) and 4.52 Å (180°), all opposed. The moments within atomic spheres, whose radii are about 0.4 of each atom's shortest bond and so grow with it, are Fe ±3.37 μB.", "This is the lowest state found from 15 collinear starts. On one structure close to the final one, rougher runs with fewer k-points give the states these energies in meV per Fe, by the share of Fe–Fe pairs that are opposed: this order (all at 3.02 Å, none at 3.06 Å, all at 4.07 Å and all at 4.52 Å), −73; none at 3.02 Å, all at 3.06 Å, all at 4.07 Å and all at 4.52 Å, −65; all at 3.02 Å, all at 3.06 Å, none at 4.07 Å and none at 4.52 Å, −10.5; parallel, 0. With each relaxed and with the full k-points, this state lies 59 meV per Fe below parallel spins. The list leaves out further states, from +0.4 up.", "Occupations of the d shells' natural orbitals, out of 1 for each spin, with U = 2.5 eV on Fe: Fe, majority 1.00 × 3, 0.99 × 2 and minority 0.99, 0.15, 0.08, 0.04 × 2.", "These electrons may settle in several states, and this is the lowest that a search found in this cell. Their orbitals have less symmetry than the starting structure, and the atoms were free to follow. A run that starts from free atoms' orbitals, with high parallel spins, ends instead in a metal. That lies 286 meV per atom above the lowest state that a search of the orbitals finds, with both on a starting guess that a learned potential had relaxed and DFT hadn't.", "Band gap (r²SCAN+U): 1.77 eV, indirect. The least direct gap is 2.14 eV. That is in the zone of the magnetic cell, which is twice as large as the crystal's primitive cell and folds its bands."]}, "run_times": {"this_calculation": ["r²SCAN+U single point, 33 runs: from 2 s (2 atoms, 432 k-points, spin-polarised) to 2.5 min (4 atoms, 864 k-points, spin-polarised) on 4 vCPUs, summing to 11 min.", "r²SCAN+U search for the lowest filling of the orbitals, 3 runs (spin-polarised, light settings): from 5 s to 42 s (both of those: 2 atoms, 5×5×5 k-mesh) on 4 vCPUs (Intel Xeon), summing to 60 s.", "r²SCAN+U relaxation, 5 runs (spin-polarised): from 49 s (2 atoms, 12×12×12 k-mesh, 2 steps) to 8.7 min (2 atoms, 900 k-points, 30 steps) on 4 vCPUs (Intel Xeon), summing to 16 min.", "r²SCAN+U relaxation (4 atoms, 256 k-points, spin-polarised, 27 steps): 3.6 min on 16 vCPUs (Intel Xeon).", "r²SCAN+U relaxation, with its SCF unconverged (4 atoms, 256 k-points, spin-polarised): 17 s on 16 vCPUs (Intel Xeon).", "r²SCAN+U single point with band energies, 2 runs (4 atoms, 864 k-points, spin-polarised): 10 s (bands at 14 k-points) and 52 s (bands at 370 k-points) on 4 vCPUs (Intel Xeon).", "Together these used 3.0 vCPU-hours."]}}